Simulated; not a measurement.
{"formula": "BaYNiTe3", "space_group": "C2/m", "property": "electric field gradients and quadrupole couplings", "method": {"name": "r²SCAN+rVV10", "program": "our DFT code", "known_error": "In our tests on 74 crystals, none a known magnet or with a U, 83 quadrupole couplings lay typically 10% from the measured ones, but small ones can be far off, and in four salts with nearly degenerate d orbitals Fe's Mössbauer splittings were mostly 1.6 to 3 times too large."}, "notes": ["The gradients are for atoms at rest. Vzz is the tensor's principal value of largest size. A coupling is the size of eQVzz/h, for the isotope's tabulated quadrupole moment Q (Stone, IAEA, INDC(NDS)-0833, 2021). A site's number counts its element's sites in the structure's order.", "Spin–orbit coupling is left out, which can move the gradients at and beside Te. In our tests it moved some heavy elements' by next to nothing, and Bi's in Bi₂Se₃ by over half.", "The gradient at Ni is less sure than the known error says. In our repeats of gradients over 0.3 × 10²¹ V/m² that passed our other checks, our DFT code's and VASP's sizes differed by over a quarter at 17 of 48 sites of Ni and 12 of 44 of Ir, against 4% of all others.", "The gradients are those of the magnetic state, whose order, uneven filling of the orbitals or slight distortion can give a site a gradient or an asymmetry that the structure's symmetry forbids. Where it makes a site's atoms differ, the largest is given. An NQR line leaves out the hyperfine field of that order, which would split it.", "The remaining notes are on the crystal's structure and ground state.", "r²SCAN+rVV10 can give a metal moments that are too large, or that the real one lacks, and can choose the wrong order."], "caution": "Some of these results are doubtful; see the notes after them.", "values": {"sites": {"Ba": {"Vzz_1e21_V_per_m2": 2.77, "asymmetry": 0.76, "Vzz_axis": "along c", "isotope": "137Ba", "quadrupole_coupling_size_MHz": 15.8, "highest_NQR_line_MHz": 8.63}, "Y1": {"Vzz_1e21_V_per_m2": 0.88, "asymmetry": 0.92}, "Y2": {"Vzz_1e21_V_per_m2": -1.08, "asymmetry": 0.11}, "Ni": {"Vzz_1e21_V_per_m2": 12.0, "asymmetry": 0.13, "isotope": "61Ni", "quadrupole_coupling_size_MHz": 47.1, "highest_NQR_line_MHz": 23.6}, "Te1": {"Vzz_1e21_V_per_m2": 12.1, "asymmetry": 0.71}, "Te2": {"Vzz_1e21_V_per_m2": 8.91, "asymmetry": 0.15}, "Te3": {"Vzz_1e21_V_per_m2": 13.8, "asymmetry": 0.07}}}, "structure": {"cell": {"a": 14.753, "b": 4.386, "c": 11.304, "beta": 91.44}, "sites": [["Ba", "4i", 0.2526, 0, 0.2543], ["Y", "2a", 0, 0, 0], ["Y", "2c", 0, 0, 0.5], ["Ni", "4i", 0.4699, 0, 0.7597], ["Te", "4i", 0.0676, 0, 0.7514], ["Te", "4i", 0.3616, 0, 0.9367], ["Te", "4i", 0.3648, 0, 0.5661]], "relaxed_in": "r²SCAN+rVV10", "starting_structure": "a calculated one from the Alexandria database"}, "ground_state": {"method": "r²SCAN+rVV10", "program": "our DFT code", "energy_above_hull_meV_per_atom": 79, "magnetic_order": "antiferromagnetic"}, "notes_on_the_results": {"notes": ["At Y1, Y2, Ni, Te1, Te2 and Te3, a coarser mesh of k-points may change the gradient by up to a quarter, or by 0.04 × 10²¹ V/m² where it is small.", "Where the asymmetry is near 1, Vzz's sign and axis say little.", "The remaining notes are on the crystal's structure and ground state.", "The crystal's relaxation began in space group Cmcm with 12 atoms in the primitive cell, and didn't keep that symmetry."]}, "run_times": {"this_property": ["Our DFT code, r²SCAN+rVV10 single point with electric field gradients, 2 runs (24 atoms, spin-polarised): 93 s (144 k-points) and 3.4 min (300 k-points) on 16 vCPUs (AMD EPYC)."]}}